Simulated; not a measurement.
{"film": "amorphous In–Ga–Zn oxide (In:Ga:Zn = 2:1:1)", "defect": "one added H", "series": "Added H atoms in amorphous In–Ga–Zn oxide (In:Ga:Zn = 2:1:1), from site to site", "method": "Plane-wave PAW DFT in our DFT code, at the one k-point (¼, ¼, ¼) and at the film's own fixed lattice. r²SCAN found the structures, with the middle of a smooth cutoff at 330 eV in the searches and then at 540 eV. HSE06, DD-PBE0 and HISS are single points at those structures, at 510 eV. DD-PBE0 has 1/ε∞ = 0.267 of exact exchange, by the film's calculated ε∞, and HISS is a double range-separated hybrid. An even number of electrons was relaxed without spin, and then tested for a lower magnetic state in r²SCAN, but in the hybrids only at saddles with a narrow gap. \"HSE06, relaxed\" is no single point, but has each structure converged again in HSE06. At each charge DFT relaxed starting structures about the site, and for a full shell that stayed there a learned potential proposed more. The lowest form at the site was taken, which needn't be the lowest in the cell. Where hops were searched, it then settled, step by step, into any lower minimum that it reaches with its electrons kept, either over less than 0.2 eV or, if that minimum is no hop away, by a way no higher than its lowest hop. Values are for the settled form unless they say otherwise. H was searched throughout one sphere, of radius 3.5 Å about an O, so its forms lie at different places. At +1 it's a hydroxyl. At −1 it was searched as H⁻ on metal, and separately as a hydroxyl beside two electrons that metals trap within 4.2 Å of the H, and a level takes the lower of those in each method unless it says otherwise. That second search mostly began by drawing two metals together as the O between them made way. It had no learned potential, hops or settling, so how fast its form arises is unknown, and charge 0 wasn't started from it. A formation energy has the Fermi level at the conduction edge, counts O from ½O₂ and H from ½H₂ at rest, and has Kumagai and Oba's correction for a charge's images. A level (q/q′) is the Fermi level at which those charges tie. Levels are counted from the same method's conduction edge in the perfect cell, with its atoms at rest, so a negative one is in the gap and a positive one in the band. That edge is at Γ, from a 2×2×2 mesh. Electrons that spread over more than a quarter of the atoms are the band's, and give no value. Atoms' shares and charges, lengths and harmonic wavenumbers are r²SCAN's. A free energy adds the ideal gas and three modes for each atom that comes or goes, and no other change in the film's vibrations or edges. To see whether the glass itself had relaxed, each full shell's form was undone, with any missing O put back in the best of up to 25 holes. A form one hop away wasn't, and may include such a gain. It's the end of one of the lowest few hops, and others may end lower. In, Ga and Zn count as bonded to O within 2.65, 2.35 and 2.5 Å, and to H within 2.45, 2.2 and 2.25. A bond to O is broken or made if it passes that by 0.15 Å on both sides. Coordinates are in Å from the O, the vacant site, the H or the middle of two H.", "film's_making": "The film is modelled by 8 cubic, periodic and stoichiometric cells of 171 atoms, with no surface and no hydrogen of their own. A learned potential cooled each from a melt, at 10 K/ps from 1,900 to 700 K, at no pressure. r²SCAN relaxed the cells to zero pressure, though a cube keeps a shear stress of about 1 GPa, and aged them: it put a vacancy (neutral, and +2) or a proton at each O, or a hydride beside each metal atom, relaxed, undid that and relaxed again, and kept any form that was over 0.04 eV lower with no O–O or metal–metal bond. A wider search can still find lower ones. A sputtered or ALD film isn't made so, and its structure may differ.", "known_errors": "At 34 sites r²SCAN's search was repeated with twice the effort and another seed. Of their 60 forms, 49 kept their energy within 0.05 eV. Seven came out lower, by up to 0.4 eV (about 30% of r²SCAN's gap), and four higher, by up to 0.75. Forms in five compositions were relaxed again in cells eight times as large, in r²SCAN at the lower cutoff and with no new search. Some bare vacancies then gave their electrons to the band, and fell by 0.4 to 1.5 eV (30% of r²SCAN's gap or more), so the small cell can hold forms that a film wouldn't. They were all three neutral ones whose filled level lay within 0.3 eV of the conduction edge, three of 13 from there to 0.7, and seven of nine at +1 within 0.6, but none of 13 deeper forms. With electrons kept at the defect, 39 levels moved by 0.05 eV (root mean square; 4% of that gap), and 81 formation energies by 0.06, but 20 others, in which more than five atoms move over 0.5 Å, by 0.18 (15%). At the same structures, 16 r²SCAN levels differed in VASP by 0.04 eV, and 40 formation energies by 0.07 (root mean squares; 3 and 5% of the gap). From each method's conduction edge, 29 levels lay on average 0.57 eV higher in r²SCAN than in the RPA with G₀W₀'s edge, and 0.40 higher in HSE06 (19 and 14% of G₀W₀'s gap). DD-PBE0's and HISS's differed from the RPA's by 2 and 5% of it (root mean squares), though their gaps are 17% wider. Those tests were made before the hydroxyl was searched at −1. With about twice the starts its energy stayed within 0.05 eV at 17 of 24 sites, fell at six, by up to 0.3 eV (about 25% of r²SCAN's gap), and rose at one, by 0.4. A site then also starts from the whole cell's other minima, which lowered about one in eight, by a median of 0.3 eV and up to 1.2. Others may be missed by as much. In cells eight times as large, 20 forms with two electrons trapped beside one H were relaxed again too. Five of the nine whose filled level lay over r²SCAN's conduction edge or within 0.3 eV of it gave them to the band, but none of 11 deeper ones. With their electrons kept, their levels moved by 0.05 eV (root mean square; 3% of r²SCAN's gap). With the hydroxyl, 13 r²SCAN levels differed in VASP by 0.02 eV (2% of the gap), and 11 lay on average 0.57 eV over the RPA's, HSE06's 0.36 over, DD-PBE0's 0.04 under and HISS's 0.06 over (19, 12, 1 and 2% of G₀W₀'s gap). The correction for images puts its whole charge at the H, which by a model of two point charges lowers its level by about 0.02 eV.", "lab_check": "We found no measured thermodynamic level or formation energy of this defect in an amorphous film, so those and their trends with composition are unchecked. r²SCAN and HSE06 make H a shallow donor in crystalline ZnO, In₂O₃ and β-Ga₂O₃, as H or muonium is observed to be, while DD-PBE0 and HISS put its (+1/−1) level 0.3 eV under β-Ga₂O₃'s conduction edge. In dense amorphous InGaZnO₄ each method makes the lowest H⁺ stabler than the lowest H⁻ up to the conduction edge, in all eight cells, and in HSE06 no neutral atom was stable at any of 58 sites, as measured carriers and muons imply. A hydroxyl beside two trapped electrons, which was searched after that check, is stabler than the cell's lowest H⁺ at the edge in one of them in DD-PBE0 and HISS, and in none in r²SCAN or HSE06. With no bar set, H⁻'s filled level there (at the 50 or so sites where it stood out from the valence band) was on average 27% shallower in HSE06 than a measured state that grows with H but may be OH's, and 3 to 6% deeper in HISS and DD-PBE0. Five of hydrogen's harmonic wavenumbers in crystalline ZnO and In₂O₃ were 5.3% from measured ones in r²SCAN (root mean square, with the stretches' anharmonicity taken out), which just misses our bar of 5%. HSE06's gap of amorphous InGaZnO₄ is 21% under measured ones, and DD-PBE0's and HISS's are 8 to 9% over.", "cell": {"atoms": "In36 Ga18 Zn18 O99", "side_Å": 13.19, "film's_density_g/cm³": 6.1}, "site": "cell 5, site 77, an O that was chosen at random, apart from its cell's others", "cell's_gap_eV": {"r²SCAN": 1.26, "HSE06": 2.34, "DD-PBE0": 3.2, "HISS": 3.25, "HSE06, relaxed": 2.39}, "calculated_static_permittivity_in_the_correction": 13.8, "charges": [{"charge": "+1", "starting_structures": "52, of which 10 went to another place or bonding", "hydrogen_is": "a hydroxyl", "hydrogen": [{"nearest_O_Å": 0.977, "next_O_Å": 2.16, "between_those_O_Å": 2.83, "nearest_O's_metals": "In at 2.20 Å (5 O), Zn at 2.27 Å (4 O), In at 2.49 Å (6 O)", "Bader_charge_e": 0.58}], "from_the_chosen_site_Å": 4.55, "film's_change": {"furthest_move": "O by 0.64 Å", "move_over_0.5_Å": "1 O", "bonds_broken": "1 Zn–O"}, "atoms_within_3.5_Å_xyz": "H 0.00 0.00 0.00; O -0.65 -0.13 0.72; O -0.05 -1.05 -1.88; O 2.18 1.12 -0.02; Zn 0.59 -1.66 1.86; In -1.35 -2.12 -0.61; In -1.36 1.92 1.10; Zn 1.22 2.59 -0.92; Ga -1.22 0.04 -2.77; O 0.27 -2.99 0.56; In 2.06 1.45 1.97; O -2.73 -0.50 -1.69; O 2.33 -0.82 2.10; O 0.07 1.88 2.70; O -0.33 3.29 -0.09; O -0.99 1.86 -2.78", "H's_wavenumbers_cm⁻¹": [3561, 1043, 629], "formation_energy_eV": {"r²SCAN": -0.95, "HSE06": -0.81, "DD-PBE0": -0.45, "HISS": -0.51, "HSE06, relaxed": -0.78}, "of_which_the_images'_correction_in_r²SCAN_eV": 0.11, "to_add_for_a_free_energy_eV": {"for its H, against 0.05 bar of H₂": {"100 °C": 0.44}}}, {"charge": "0", "searched_without": "any start from the hydroxyl beside trapped electrons, which with one electron may be a form too, and the lowest", "starting_structures": "2, of which 2 gave electrons to the conduction band", "no_form": "r²SCAN found none here, and the hybrids weren't tried."}, {"charge": "−1", "searched_as": "H⁻ on metal", "starting_structures": "45, of which 7 went to another place or bonding and 10 gave electrons to the conduction band", "hydrogen_is": "H on metal", "hydrogen": [{"nearest_O_Å": 2.468, "its_metals": "In at 1.78 Å (4 O), In at 2.28 Å (5 O)", "Bader_charge_e": -0.42}], "from_the_chosen_site_Å": 2.67, "film's_change": {"furthest_move": "O by 1.22 Å", "move_over_0.5_Å": "2 O", "bonds_broken": "2 In–O", "bonds_made": "2 In–O and 1 Zn–O"}, "atoms_within_3.5_Å_xyz": "H 0.00 0.00 0.00; In 0.91 -0.40 -1.48; In -1.39 1.02 1.49; Zn 1.04 2.17 0.23; O -1.49 -1.96 -0.16; O -0.92 2.34 -0.11; O 0.59 1.57 2.12; O 2.33 1.19 -0.89; Zn -1.00 -2.35 1.66; Zn -1.36 1.97 -1.97; O 2.29 -1.05 1.83; O 0.23 1.05 -2.93; O 2.55 -1.60 -1.09; O -1.75 -0.70 2.61; O -0.10 -1.63 -2.94; O -2.45 0.35 -2.34; In -3.21 -1.02 -0.89", "H's_wavenumbers_cm⁻¹": [1556, 725, 552], "highest_filled_Kohn–Sham_level_with_over_8%_on_H,_where_near_or_over_the_valence_edge_eV": {"HSE06": -2.15, "DD-PBE0": -2.99, "HISS": -3.0, "HSE06, relaxed": -2.19}, "formation_energy_eV": {"r²SCAN": 0.99, "HSE06": 0.74, "DD-PBE0": 0.35, "HISS": 0.25, "HSE06, relaxed": 0.7}, "of_which_the_images'_correction_in_r²SCAN_eV": 0.1, "to_add_for_a_free_energy_eV": {"for its H, against 0.05 bar of H₂": {"100 °C": 0.29}}}, {"charge": "−1", "searched_as": "a hydroxyl beside two trapped electrons", "starting_structures": "103, of which 73 gave electrons to the conduction band, 5 trapped their charge elsewhere in the film and 8 went to another place or bonding", "hydrogen_is": "a hydroxyl", "hydrogen": [{"nearest_O_Å": 0.974, "next_O_Å": 2.52, "between_those_O_Å": 2.79, "nearest_O's_metals": "Ga at 1.93 Å (4 O), Zn at 2.01 Å (5 O), In at 2.30 Å (6 O)", "Bader_charge_e": 0.55}], "trapped_electrons": {"of_the_highest_filled_level": "In with 4 O has 17% (and gains 0.56 e), In with 5 O has 12% (and gains 0.46 e)", "closest_of_those_metals": "In–In at 2.99 Å, against 3.82 in the perfect film"}, "from_the_chosen_site_Å": 2.93, "film's_change": {"furthest_move": "O by 1.10 Å", "move_over_0.5_Å": "4 O and 1 In", "bonds_broken": "2 In–O", "bonds_made": "4 In–O"}, "atoms_within_3.5_Å_xyz": "H 0.00 0.00 0.00; O 0.84 0.01 0.50; Ga 0.97 -1.82 1.08; Zn 0.74 1.66 1.65; O -0.78 -2.24 0.86; O 1.16 -0.42 -2.35; In 2.32 0.83 -1.05; In -2.30 1.51 -0.39; Zn -2.45 -1.33 0.42; O -0.69 2.64 0.76; In -0.52 0.81 -2.69; O -2.86 -0.65 -1.39; O -3.03 0.44 1.28; O -0.51 0.69 3.26; O 1.03 2.36 -2.19; O 1.91 -2.79 -0.14; O 2.46 2.32 0.62", "H's_wavenumbers_cm⁻¹": [3552, 926, 688], "trapped_electrons'_Kohn–Sham_level_eV": {"r²SCAN": -0.23, "HSE06": -0.75, "DD-PBE0": -1.52, "HISS": -1.2, "HSE06, relaxed": -0.94}, "formation_energy_eV": {"r²SCAN": 0.69, "HSE06": 0.48, "DD-PBE0": 0.13, "HISS": 0.33, "HSE06, relaxed": 0.44}, "of_which_the_images'_correction_in_r²SCAN_eV": 0.05, "to_add_for_a_free_energy_eV": {"for its H, against 0.05 bar of H₂": {"100 °C": 0.44}}, "relaxed_at_+1,_in_r²SCAN_at_the_lower_cutoff": {"over_the_form_given_at_+1_eV": 0.6, "film's_furthest_atom_from_its_first_place_Å": 0.85}}], "level_(+1/−1)_from_the_conduction_edge_eV": {"r²SCAN": 0.82, "HSE06": 0.64, "DD-PBE0": 0.29, "HISS": 0.38, "HSE06, relaxed": 0.61}, "that_level_with_each_form_at_−1_eV": {"searched as H⁻ on metal": {"r²SCAN": 0.97, "HSE06": 0.77, "DD-PBE0": 0.4, "HISS": 0.38, "HSE06, relaxed": 0.74}, "searched as a hydroxyl beside two trapped electrons": {"r²SCAN": 0.82, "HSE06": 0.64, "DD-PBE0": 0.29, "HISS": 0.42, "HSE06, relaxed": 0.61}}, "stable_charge_at_the_conduction_edge,_before_any_hop": {"r²SCAN": "+1", "HSE06": "+1", "DD-PBE0": "+1", "HISS": "+1", "HSE06, relaxed": "+1"}, "those_methods_agree_on_it": true, "notes": ["At charge +1, it settled outside the places or the bonding that were searched, and the values are for where it went.", "In the second form at −1, in r²SCAN, the highest filled level lies over the conduction edge or within 0.3 eV of it, so in a larger cell the band may take its electrons.", "In the second form at −1, the film doesn't go back once the defect is undone, but in r²SCAN stays 0.15 eV over where it began."], "note_on_the_runs": "A run of rough relaxations has up to four, with the time of all and the steps of the longest.", "run_times": ["rough r²SCAN relaxations of a search, in our DFT code, 33 runs (171 to 172 atoms): 48 to 672 s each on 8 vCPUs (AMD EPYC, Intel Xeon).", "relaxations with a learned potential, and not DFT, 2 runs (172 atoms): 6 s each on one shared H100.", "r²SCAN relaxation and single point, in our DFT code, 6 runs (171 to 172 atoms): 189 to 393 s each on 8 vCPUs (AMD EPYC, Intel Xeon).", "single points in HSE06, DD-PBE0, HISS, with the search for lower states, in our DFT code, 2 runs (172 atoms): 49 to 65 s each on one H200.", "HSE06 relaxation and single point, in our DFT code, 3 runs (171 to 172 atoms): 23 s each on one H200.", "r²SCAN force constants by finite differences, in our DFT code, 3 runs (172 atoms): 226 to 686 s each on 8 vCPUs (AMD EPYC, Intel Xeon).", "the molecule H₂ in each method, in our DFT code (2 atoms): 179 s on 8 vCPUs (AMD EPYC).", "rough r²SCAN relaxations of a search, in our DFT code, 28 runs (171 to 172 atoms): 143 to 1,952 s each on 4 vCPUs (AMD EPYC, Intel Xeon).", "single points in HSE06, DD-PBE0, HISS, with the search for lower states, in our DFT code, 2 runs (171 to 172 atoms): 45 to 47 s each on one H100.", "HSE06 relaxation and single point, in our DFT code (172 atoms): 25 s on one H100.", "single points in r²SCAN, HSE06, DD-PBE0, HISS, with the search for lower states, in our DFT code (171 atoms): 144 s on one H200.", "single points in HSE06, with the search for lower states, in our DFT code (171 atoms): 37 s on one H200."]}